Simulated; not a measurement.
{"formula": "BaErAgS3", "space_group": "C2/m", "property": "phonon spectrum", "method": {"name": "harmonic phonons by finite displacements in r²SCAN", "program": "Our DFT code for the forces and phonopy 4.13 for the interpolation, with our own scripts for the force constants and sums", "known_error": "In our tests of r²SCAN on insulators without moments, the highest optical frequency at Γ, without any longitudinal shift, was typically 1.3% from the measured one (91 crystals) and the entropy at 298 K 1.2% (62), with nine in ten within about 6 and 4%, but one soft polar mode was 30% too low."}, "notes": ["The force constants are from frozen waves at 6 distinct wavevectors, on a superlattice that is at least 8 Å across.", "The LO–TO splitting is from Born charges and ε∞ found by perturbation theory in our DFT code with r²SCAN.", "The optical frequencies at Γ are without the shift of the longitudinal modes.", "The sums over the modes are given whether or not the crystal survives to each temperature, and leave out anharmonicity and thermal expansion.", "The sums also lack the part of the 4f electrons that are held in the core.", "An instability between the calculated wavevectors could be missed, as could a weak one to a uniform strain.", "The Debye temperature is that of a Debye spectrum with the same mean frequency, and can lie far from the usual one, which rests on the sound waves.", "The dispersion's lines are in the reciprocal axes of the conventional cell, and run from Γ up to the wave that doubles the primitive cell. A point with * is interpolated, which is least sure for the lowest branches, and can make a real mode imaginary. At ζ = 0 the longitudinal modes have their shift for that direction. On a superlattice under 10 Å across, a low mode with * can be off by half or more, as one was in our test of HfVGe.", "Wavevectors q are in the reciprocal axes of the conventional cell.", "Our tests of these vibrations against measurement had no crystal with a partly filled 4f shell in the core.", "The remaining notes are on the crystal's structure and ground state.", "Er is calculated as trivalent, with its 4f electrons held in the core, so their moment and levels are left out. Its PAW file is pslibrary's, regenerated with an added f projector that was set by agreement with VASP.", "r²SCAN puts Cu's and Ag's filled d levels too high, so such a compound's gap is typically 0.6 to 1.1 eV too narrow, and can close."], "caution": "Some of these results are doubtful; see the notes after them.", "structure": {"cell": {"a": 17.442, "b": 4.03, "c": 8.553, "beta": 102.87}, "sites": [["Ag", "4i", 0.0188, 0, 0.7104], ["Ba", "4i", 0.3642, 0, 0.9296], ["Er", "4i", 0.3363, 0, 0.4198], ["S", "2a", 0, 0, 0], ["S", "2d", 0, 0.5, 0.5], ["S", "4i", 0.1748, 0, 0.3707], ["S", "4i", 0.1763, 0, 0.7997]], "relaxed_in": "r²SCAN", "starting_structure": "a measured one from the Crystallography Open Database"}, "values": {"has_imaginary_modes": null, "highest_frequency_cm-1": 297, "optical_frequencies_at_gamma_cm-1": [18, 47, 48, 51, 51, 60, 65, 65, 66, 86, 88, 108, 115, 124, 132, 158, 165, 174, 182, 194, 197, 202, 202, 217, 218, 226, 230, 234, 237, 253, 272, 284, 293], "highest_longitudinal_frequency_at_gamma_cm-1": 297, "frequencies_at_zone_boundary_cm-1": {"q = (1/2, 1/2, 1/2)": [4, 39, 42, 48, 59, 67, 74, 78, 82, 84, 86, 87, 95, 98, 105, 126, 129, 131, 161, 176, 193, 203, 206, 210, 217, 217, 220, 223, 232, 237, 249, 251, 252, 264, 276, 285], "q = (1/2, 1/2, 0)": [12, 42, 44, 58, 67, 69, 73, 76, 78, 81, 85, 87, 89, 94, 96, 111, 138, 142, 163, 188, 190, 196, 201, 213, 216, 220, 222, 226, 226, 228, 250, 252, 253, 261, 281, 288], "q = (1, 0, 0)": [15, 31, 38, 40, 44, 47, 48, 51, 56, 70, 70, 78, 83, 86, 94, 109, 120, 129, 168, 169, 181, 191, 197, 203, 207, 217, 217, 218, 228, 230, 237, 258, 259, 286, 286, 292], "q = (1, 0, 1/2)": [21, 41, 42, 49, 49, 56, 57, 64, 65, 66, 79, 82, 83, 89, 91, 102, 104, 119, 166, 171, 184, 186, 193, 198, 199, 202, 217, 223, 226, 229, 248, 259, 266, 280, 294, 295], "q = (0, 0, 1/2)": [21, 35, 38, 44, 46, 49, 53, 59, 69, 71, 74, 82, 84, 86, 95, 101, 118, 122, 158, 166, 180, 188, 192, 194, 198, 212, 216, 221, 224, 229, 248, 260, 274, 276, 287, 296]}, "dispersion_cm-1": {"(ζ, 0, 0)": {"ζ = 0": [0, 0, 0, 18, 47, 48, 51, 51, 60, 65, 65, 66, 86, 88, 108, 115, 124, 132, 165, 167, 182, 193, 194, 202, 202, 217, 217, 226, 230, 232, 237, 252, 259, 284, 288, 293], "ζ = 1/2*": [15, 19, 25, 38, 45, 47, 51, 56, 58, 58, 68, 69, 85, 86, 105, 112, 125, 127, 166, 168, 182, 193, 195, 202, 204, 216, 217, 222, 230, 230, 237, 255, 260, 284, 288, 292], "ζ = 1": [15, 31, 38, 40, 44, 47, 48, 51, 56, 70, 70, 78, 83, 86, 94, 109, 120, 129, 168, 169, 181, 191, 197, 203, 207, 217, 217, 218, 228, 230, 237, 258, 259, 286, 286, 292]}, "(0, ζ, 0)": {"ζ = 0": [0, 0, 0, 20, 47, 48, 51, 51, 60, 65, 65, 66, 86, 88, 108, 115, 124, 132, 158, 174, 181, 191, 194, 197, 202, 216, 217, 226, 230, 234, 237, 253, 272, 283, 284, 293], "ζ = 1/2*": [12, 43, 44, 58, 67, 70, 73, 76, 77, 81, 84, 88, 88, 94, 96, 111, 137, 143, 163, 188, 190, 195, 203, 215, 216, 217, 221, 225, 226, 230, 250, 252, 253, 261, 281, 288], "ζ = 1": [15, 31, 38, 40, 44, 47, 48, 51, 56, 70, 70, 78, 83, 86, 94, 109, 120, 129, 168, 169, 181, 191, 197, 203, 207, 217, 217, 218, 228, 230, 237, 258, 259, 286, 286, 292]}, "(0, 0, ζ)": {"ζ = 0": [0, 0, 0, 18, 47, 48, 51, 51, 60, 65, 65, 66, 86, 88, 108, 123, 124, 132, 158, 165, 174, 182, 194, 202, 202, 207, 217, 226, 230, 234, 237, 253, 272, 277, 284, 297], "ζ = 1/4*": [18, 19, 28, 40, 47, 47, 50, 58, 61, 65, 67, 73, 85, 88, 101, 114, 125, 126, 158, 165, 176, 185, 194, 197, 200, 211, 216, 219, 229, 231, 243, 257, 274, 276, 286, 297], "ζ = 1/2": [21, 35, 38, 44, 46, 49, 53, 59, 69, 71, 74, 82, 84, 86, 95, 101, 118, 122, 158, 166, 180, 188, 192, 194, 198, 212, 216, 221, 224, 229, 248, 260, 274, 276, 287, 296]}}, "density_of_states": {"bin_width_cm-1": 20, "percent_of_modes": [1, 4, 12, 12, 11, 7, 3, 0, 5, 8, 11, 9, 6, 6, 4]}, "mean_frequency_cm-1": 150, "mean_frequency_by_element_cm-1": {"Ag": 59, "Ba": 94, "Er": 99, "S": 217}, "debye_temperature_of_the_mean_frequency_K": 288, "widest_gap_cm-1": 15, "branch_groups": [{"branches": 18, "range_cm-1": [0, 143], "kinetic_energy_percent": {"Ag": 32, "Ba": 32, "Er": 30}}, {"branches": 18, "range_cm-1": [158, 297], "kinetic_energy_percent": {"S": 94}}], "zero_point_energy_meV_per_atom": 27.9, "vibrational_free_energy_meV_per_atom": {"50 K": 27, "100 K": 21, "200 K": -3, "298 K": -38, "600 K": -188, "1000 K": -446}, "vibrational_entropy_J_per_K_mol_atoms": {"50 K": 6.5, "100 K": 15.6, "200 K": 29.4, "298 K": 38.5, "600 K": 55.5, "1000 K": 68.1}, "isochoric_heat_capacity_J_per_K_mol_atoms": {"50 K": 9.5, "100 K": 16.8, "200 K": 22.2, "298 K": 23.6, "600 K": 24.6, "1000 K": 24.8}, "isochoric_specific_heat_at_298_K_J_per_g_K": 0.278, "mean_on_site_force_constant_N_per_m": {"Ag": 32, "Ba": 81, "Er": 119, "S": 93}, "rms_displacement_along_one_axis_at_298_K_Å": null, "rms_displacement_along_one_axis_at_0_K_Å": null, "rms_displacement_by_axis_at_298_K_Å": null}, "ground_state": {"method": "r²SCAN", "program": "our DFT code", "energy_above_hull_meV_per_atom": 11, "magnetic_order_without_4f_moments": "none"}, "notes_on_the_results": {"notes": ["The mode of 4 cm⁻¹ at q = (1/2, 1/2, 1/2) is within the calculation's noise of zero, and so might be imaginary.", "The zone's boundary is listed only where a wave doubles the cell. The softest mode there has 95% of its kinetic energy on Ag, and moves the atoms mostly along b. Ag moves furthest.", "A mode at Γ or on the zone's boundary is too soft, beside the calculation's noise, to be sure of its frequency or that it's real, so the displacements are unsettled and may be far off, and the sums at 50 to 200 K are less sure than the rest."]}, "run_times": {"this_property": ["Our DFT code, r²SCAN single point, 106 runs: from 12 s (12 atoms, 112 k-points) to 55 s (24 atoms, 56 k-points) on 16 vCPUs (AMD EPYC), summing to 54 min.", "Our DFT code, r²SCAN DFPT permittivity and Born charges with their ground state (12 atoms, 96 k-points, 8×8×8 k-mesh for the field's response in a reduced basis, 10×10×10 k-mesh for the sum of the electric susceptibility): 7.3 min on 16 vCPUs (AMD EPYC).", "phonopy, phonon spectrum and thermal properties from given force constants (12 atoms): 4 s on 4 vCPUs (AMD EPYC).", "phonopy, phonon density of states from given force constants (12 atoms): 2 s on 4 vCPUs (AMD EPYC).", "phonopy, phonon dispersion from given force constants (12 atoms): 1 s on 4 vCPUs (AMD EPYC).", "Together these used 16 vCPU-hours."]}}